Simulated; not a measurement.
{"material": "amorphous In₆₇Zn₁₈Sn₁₅ oxide", "family": "amorphous oxide semiconductors", "design": {"base": "In", "second": "Zn", "second_percent": 18, "third": "Sn", "third_percent": 15, "fourth": null, "fourth_percent": 0}, "nominal_atomic_percent": {"In": 26.96, "O": 59.76, "Sn": 6.04, "Zn": 7.24}, "method": "One cell of this glass, which learned potentials quenched from the melt and DFT then relaxed. One cell's values scatter about the glass's. Springs kept the hot anions from pairing. So fast a quench leaves more disorder than a real glass has, and the composition may really crystallise or unmix. VASP then calculated the cells in r²SCAN+rVV10 at one k-point, without spin. A cell counts as relaxed if no force is over 0.15 eV/Å. A learned potential proposes how the ions follow a strain or a field, and directions in which it slides are pinned. That can leave one cell's modulus a fifth too high. The moduli are Voigt's averages, an upper bound. Neighbours are counted within 1.32 times the cation's usual distance to its three nearest anions, and their means are over the cations. The mean bond length averages each kind of bond's median. The formation energy is from the elements' crystals and molecules, whose runs had their own cutoff and k-meshes, with no correction. The electrons' responses are plain r²SCAN's. ε∞ is from our DFT code, by perturbation theory on a 3×3×3 mesh, with the cells as VASP had relaxed them. The ions' part of κ is VASP's, with Born charges from a finite field at one k-point. The spectrum is VASP's, of independent electrons on a 3×3×3 mesh, with the empty bands raised by HSE06's shift. Tauc's line is fitted where α is 30,000 to 200,000 per cm, and no gap is given where it ends well below the cells' lowest transitions. The index is at 633 nm, from our DFT code's ε∞, with that spectrum's dispersion.", "check_against_measurements": {"summary": "Against measurements on dense films and bulk glasses of oxides and oxynitrides, this method's mean error, and its root-mean-square error in a change, were: density 1% low and 5% (45 cases); Young's modulus 18% low and 21% (29 cases); index 1% high and 3% (34 cases); dielectric constant κ 3% low and 37% (76 cases); Tauc gap 13% low and 23% (31 cases, and 1 with no value). Over amorphous materials of all sorts, they were 1% high and 2% for 50 bond lengths, and 1% high and 13% for 53 coordination numbers. No formation energy or thermal conductivity was compared. Those cases had ε∞ from VASP's finite field at one k-point, so the index and κ with our DFT code's ε∞ haven't been compared with measurements.", "properties": {"density": {"bar": "met", "least_change_taken_as_resolved": "12%"}, "Young's modulus": {"bar": "missed, with an error in a change of 21% (23% among films), against a bar of 11% and 64% for predicting no change", "least_change_taken_as_resolved": "26%"}, "refractive index": {"bar": "missed, with an error in a change of 4.1% among films, against a bar of 3.5% and 19% for predicting no change", "least_change_taken_as_resolved": "7%"}, "dielectric constant κ": {"bar": "missed, with an error in a change of 37% (45% among films), against a bar of 15% and 90% for predicting no change", "least_change_taken_as_resolved": "57%"}, "mean bond length": {"bar": "missed, with an error in a change of 2.7% among films, against a bar of 2% and 22% for predicting no change", "least_change_taken_as_resolved": "4%"}, "mean coordination number": {"bar": "missed, with an error in a change of 13% (15% among films), against a bar of 10% and 69% for predicting no change", "least_change_taken_as_resolved": "17%"}}}, "atoms_in_the_cell": {"In": 26, "O": 58, "Sn": 6, "Zn": 7}, "density_g_per_cm3": 6.644, "youngs_modulus_gpa": 105.275, "mean_coordination": 5.462, "mean_bond_length_angstrom": 2.132, "formation_energy_ev_per_atom": -1.726, "static_dielectric_constant": 17.875, "refractive_index": 2.192, "bulk_modulus_gpa": 107.001, "shear_modulus_gpa": 39.399, "electronic_dielectric_constant": 4.534, "hse06_gap_between_levels_at_gamma_ev": 1.495, "failures": [], "structure_from_the_learned_potential": {"cubic_cell_side_angstrom": 10.856, "positions_angstrom": {"In": [[8.27, 4.388, 4.095], [10.346, 6.873, 4.062], [3.298, 5.494, 6.742], [1.985, 9.674, 1.804], [3.77, 1.39, 10.129], [0.359, 7.763, 9.965], [0.618, 7.704, 7.051], [5.782, 0.119, 7.384], [7.185, 4.174, 0.946], [8.509, 6.291, 6.716], [5.073, 6.925, 1.329], [0.465, 3.706, 4.938], [1.01, 10.662, 7.533], [8.628, 9.584, 7.502], [10.415, 4.629, 1.095], [6.28, 1.418, 3.361], [3.809, 7.973, 9.339], [0.449, 4.469, 8.21], [3.278, 0.827, 4.66], [0.293, 1.618, 10.405], [9.346, 1.307, 2.638], [7.35, 0.886, 10.606], [7.245, 9.276, 4.036], [5.736, 3.137, 6.117], [8.221, 6.47, 9.704], [5.417, 4.739, 9.156]], "O": [[0.83, 3.692, 10.232], [1.044, 6.155, 0.516], [9.35, 7.672, 0.154], [9.183, 1.716, 9.878], [4.417, 3.846, 7.48], [9.724, 7.929, 5.843], [5.369, 0.573, 0.266], [6.461, 5.943, 10.723], [10.777, 10.485, 2.869], [6.929, 9.416, 6.118], [3.603, 6.846, 3.083], [4.513, 7.674, 5.47], [9.785, 5.243, 5.371], [7.378, 10.724, 8.73], [6.719, 3.049, 9.94], [7.691, 7.692, 8.068], [9.011, 8.291, 3.201], [9.982, 0.078, 6.333], [9.931, 3.194, 7.482], [1.398, 9.266, 5.757], [1.573, 2.122, 4.036], [5.191, 1.151, 5.476], [8.991, 4.572, 10.344], [3.847, 6.307, 10.661], [1.712, 1.147, 9.029], [2.255, 0.896, 0.853], [5.649, 5.078, 2.357], [0.426, 5.099, 3.181], [9.562, 2.684, 4.338], [7.147, 5.96, 5.119], [2.249, 0.945, 6.385], [7.396, 2.187, 7.044], [3.039, 9.912, 3.568], [0.502, 9.418, 0.437], [7.52, 2.22, 1.749], [4.023, 2.015, 2.941], [8.671, 5.019, 2.193], [10.484, 9.255, 8.395], [2.175, 5.524, 8.655], [4.363, 4.745, 4.926], [8.514, 10.666, 1.193], [3.762, 8.807, 0.692], [6.581, 3.246, 4.256], [0.016, 2.451, 1.556], [10.286, 6.37, 8.336], [1.829, 6.614, 5.675], [3.929, 3.508, 10.247], [1.156, 7.914, 3.133], [4.809, 9.292, 8.175], [1.743, 3.859, 6.572], [5.755, 10.355, 3.073], [7.467, 4.945, 8.066], [2.65, 4.225, 1.757], [4.424, 1.379, 8.228], [1.914, 8.328, 8.669], [4.78, 6.483, 8.02], [8.106, 0.429, 4.158], [6.226, 7.697, 2.927]], "Sn": [[9.673, 9.138, 1.534], [2.046, 2.371, 2.175], [2.716, 8.14, 4.57], [5.409, 6.337, 4.185], [8.336, 3.17, 8.669], [2.492, 4.85, 10.548]], "Zn": [[8.78, 1.532, 5.798], [5.793, 7.986, 7.128], [4.357, 3.901, 3.11], [2.931, 2.382, 7.434], [1.923, 6.12, 2.405], [10.685, 10.04, 4.746], [4.983, 10.026, 1.455]]}}, "structure_relaxed_by_dft": {"cubic_cell_side_angstrom": 10.83, "positions_angstrom": {"In": [[8.239, 4.369, 4.083], [10.32, 6.833, 4.019], [3.282, 5.486, 6.718], [1.985, 9.655, 1.788], [3.772, 1.376, 10.118], [0.373, 7.768, 9.939], [0.619, 7.663, 7.019], [5.776, 0.134, 7.355], [7.163, 4.173, 0.951], [8.482, 6.296, 6.687], [5.079, 6.919, 1.301], [0.457, 3.687, 4.945], [1.032, 10.604, 7.533], [8.604, 9.574, 7.509], [10.393, 4.596, 1.087], [6.259, 1.408, 3.369], [3.807, 7.974, 9.31], [0.428, 4.444, 8.199], [3.255, 0.82, 4.661], [0.298, 1.568, 10.395], [9.334, 1.301, 2.655], [7.332, 0.895, 10.604], [7.245, 9.242, 4.034], [5.711, 3.136, 6.115], [8.23, 6.461, 9.68], [5.404, 4.743, 9.132]], "O": [[0.836, 3.657, 10.199], [1.036, 6.143, 0.504], [9.349, 7.653, 0.166], [9.166, 1.713, 9.856], [4.398, 3.859, 7.466], [9.717, 7.94, 5.784], [5.36, 0.576, 0.311], [6.463, 5.952, 10.689], [10.751, 10.445, 2.881], [6.922, 9.396, 6.109], [3.597, 6.851, 3.052], [4.494, 7.664, 5.447], [9.754, 5.234, 5.359], [7.351, 10.706, 8.733], [6.69, 3.049, 9.931], [7.676, 7.681, 8.058], [8.978, 8.236, 3.167], [9.963, 0.071, 6.351], [9.893, 3.162, 7.443], [1.412, 9.237, 5.744], [1.553, 2.106, 4.036], [5.167, 1.158, 5.466], [8.981, 4.559, 10.307], [3.85, 6.289, 10.619], [1.732, 1.113, 9.022], [2.252, 0.886, 0.863], [5.637, 5.075, 2.338], [0.436, 5.065, 3.164], [9.536, 2.678, 4.338], [7.12, 5.948, 5.103], [2.232, 0.942, 6.381], [7.361, 2.169, 7.035], [3.038, 9.892, 3.548], [0.5, 9.449, 0.409], [7.509, 2.223, 1.761], [4.013, 2.004, 2.937], [8.658, 5.018, 2.19], [10.451, 9.214, 8.389], [2.144, 5.544, 8.628], [4.337, 4.753, 4.903], [8.501, 10.642, 1.192], [3.752, 8.79, 0.673], [6.543, 3.249, 4.247], [0.013, 2.436, 1.557], [10.243, 6.347, 8.299], [1.812, 6.58, 5.626], [3.914, 3.499, 10.214], [1.143, 7.899, 3.096], [4.77, 9.293, 8.115], [1.73, 3.852, 6.569], [5.736, 10.318, 3.109], [7.445, 4.926, 8.028], [2.654, 4.213, 1.741], [4.452, 1.403, 8.23], [1.919, 8.34, 8.626], [4.765, 6.482, 7.993], [8.095, 0.419, 4.16], [6.224, 7.684, 2.903]], "Sn": [[9.669, 9.124, 1.535], [2.041, 2.366, 2.179], [2.704, 8.123, 4.539], [5.39, 6.336, 4.161], [8.306, 3.153, 8.647], [2.483, 4.843, 10.512]], "Zn": [[8.782, 1.527, 5.813], [5.78, 7.971, 7.096], [4.354, 3.887, 3.098], [2.925, 2.366, 7.442], [1.929, 6.096, 2.388], [10.62, 9.966, 4.763], [4.961, 9.994, 1.491]]}}, "run_times": ["r²SCAN response to a field in our DFT code, 4 runs (97 to 102 atoms): 29 to 33 s each on one H100."]}